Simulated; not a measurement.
{"formula": "ZnIn2S4", "space_group": "Fd-3m", "property": "dielectric response", "method": {"name": "r²SCAN perturbation theory, at 0 K", "program": "dft", "known_error": "In our tests against measurements, in r²SCAN, electronic permittivities of main-group and closed-shell compounds were typically 4% too high (65 crystals), and static ones under 20 were 4% off (85, mostly measured at room temperature)."}, "notes": ["The indices and the reflectance, at normal incidence, hold well below the gap and above the vibrations, and the polarisability is by Clausius and Mossotti's relation.", "Tensors have x along a and y in the plane of a and b, and a Born tensor is that of the atom at its site's listed position, with a row for each direction of the field.", "The listed frequencies are harmonic, at Γ and transverse, with each degenerate set given once. Stability away from Γ wasn't calculated.", "The remaining notes are on the crystal's structure and ground state.", "The gap in r²SCAN is typically 20 to 30% too narrow, by our tests."], "caution": "Some of these results are doubtful; see the notes after them.", "values": {"static_permittivity": 13.0, "electronic_permittivity": 6.51, "ionic_permittivity": 6.44, "refractive_index": 2.55, "principal_refractive_indices": [2.552, 2.552, 2.552], "birefringence": 0.0, "reflectance_below_the_gap": 0.191, "electronic_polarisability_Å3_per_formula_unit": 23.3, "static_permittivity_tensor": [[13.0, 0, 0], [0, 13.0, 0], [0, 0, 13.0]], "electronic_permittivity_tensor": [[6.51, 0, 0], [0, 6.51, 0], [0, 0, 6.51]], "born_charges_e": [{"site": "Zn", "mean": 2.47}, {"site": "In", "mean": 3.44, "tensor": [[3.44, 0.32, 0.32], [0.32, 3.44, 0.32], [0.32, 0.32, 3.44]]}, {"site": "S", "mean": -2.33, "tensor": [[-2.33, -0.31, -0.31], [-0.31, -2.33, -0.31], [-0.31, -0.31, -2.33]]}], "infrared_active_frequencies_cm-1": [86, 187, 216, 290], "permittivity_that_each_adds": [0.05, 0.21, 5.3, 0.87], "other_optical_frequencies_cm-1": [53, 85, 124, 189, 190, 194, 238, 242, 288, 302, 352, 357], "highest_polar_longitudinal_frequency_cm-1": 335}, "measured": ["Measured on ZnIn2S4 (layered): electronic permittivity 6 (in the basal plane, 300 K, infrared).", "Measured on ZnIn2S4 (phase not stated): electronic permittivity 6 (in the basal plane, 300 K, uniaxial (non-spinel) modification, infrared).", "Measured on ZnIn2S4 (R3m): refractive index 2.5 (single crystal, at 480 nm, interference fringes at 10 micrometre wavelength)."], "structure": {"origin_choice": 2, "cell": {"a": 10.641}, "sites": [["Zn", "8a", 0.125, 0.125, 0.125], ["In", "16d", 0.5, 0.5, 0.5], ["S", "32e", 0.254, 0.254, 0.254]], "relaxed_in": "r²SCAN", "starting_structure": "a calculated one from the Materials Project"}, "ground_state": {"method": "r²SCAN", "program": "dft", "energy_above_hull_meV_per_atom": 0, "magnetic_order": "none"}, "notes_on_the_results": {"notes": ["The k-mesh may be coarse for the vibrations. It wasn't refined further, since a small error in their forces would change the static permittivity by under 4%.", "Of the 6.44 that the ions add to the mean permittivity, 5.30 comes from the vibration at 216 cm⁻¹ (kinetic energy 70% S and 29% In) and 0.87 from that at 290 cm⁻¹ (85% S and 13% In). The lowest vibration that adds 0.1 or more is at 187 cm⁻¹ (53% In and 43% Zn), and adds 0.21. The polar vibrations' mean frequency, weighted by what each adds and taken over inverse squares, is 222 cm⁻¹. That leaves out those under 187 cm⁻¹, which together add only 0.05.", "The lowest optical vibration's kinetic energy is 87% In and 13% S, and the highest one's 100% S.", "The structure's symmetry forbids piezoelectricity."]}, "run_times": {"this_property": ["r²SCAN DFPT Γ-point phonons, permittivity and Born charges with their ground state (14 atoms, 4×4×4 k-mesh, 4×4×4 k-mesh for the density and further k-points of its own for the field's response): 37 s on 16 vCPUs (AMD EPYC)."]}}